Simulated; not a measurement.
{"material": "amorphous Si₃₉La₃₀Ta₂₂Ti₉ oxide", "family": "silicate, aluminate and oxynitride glasses", "design": {"Al": 0, "Mg": 0, "Sr": 0, "La": 30, "Y": 0, "Sc": 0, "Ta": 22, "Ti": 9, "nitrogen": 0}, "nominal_atomic_percent": {"Si": 13.18, "La": 10.13, "Ta": 7.43, "Ti": 3.04, "O": 66.22}, "method": "A learned potential (a NEP fitted to r²SCAN) cooled 16 melts of about 399 atoms from 3532 K at 7 K/ps in LAMMPS. Anions were kept from pairing in the melts, and any percentage of N in the name is of the anions. The densities and neighbours are the potential's, at 300 K, over the 16 that stayed amorphous. The mean coordination counts the anions around a cation, which lie within 3.2 Å of La, 2.1 Å of Si, 2.6 Å of Ta and 2.55 Å of Ti. The neighbours are counted in the same way. The rest are means over small cells, which the potential quenched faster. r²SCAN in the DFT code relaxed the atoms without spin, in a cell whose volume the potential had set, and HSE06 was run on the result. A gap lies between a cell's highest filled and lowest empty levels at Γ, so tail and defect states count. The formation energy is from the elements' crystals and O₂ and N₂ molecules, with no correction. The quench is many orders of magnitude faster than any real melt's, and the glass has no hydrogen or pores, so a deposited film may be denser or lighter. This composition may crystallise or unmix when it is really melted.", "check_against_measurements": {"summary": "This method's density was compared with 56 measurements on bulk silicate, aluminate and oxynitride glasses, of which 23 were new after the potential's last refit. It was 4% low on average and 11% low at worst, in the only glass with Ta, and a change between two glasses was off by 3.7% (root mean square). Only one glass had Ti, and every one with nitrogen also had Mg, Sr, Sc, Y or La. The number density is the same quantity over the known mean mass, so it has the same errors. No deposited film was compared, and nor was any gap, formation energy or coordination number.", "properties": {"density": {"bar": "met", "least_change_taken_as_resolved": "8%"}, "number density": {"bar": "met", "least_change_taken_as_resolved": "8%"}}}, "density_g_per_cm3": {"mean": 4.95, "standard_error": 0.015}, "atoms_per_nm3": {"mean": 68.904, "standard_error": 0.191}, "mean_coordination": {"mean": 5.499, "standard_error": 0.012}, "formation_energy_ev_per_atom": {"mean": -3.201, "standard_error": 0.008}, "r2scan_gap_ev": {"mean": 3.58, "standard_error": 0.074}, "hse06_gap_ev": {"mean": 4.834, "standard_error": 0.074}, "each_glass_density_g_per_cm3": [5.007, 4.912, 4.925, 5.07, 4.932, 4.85, 4.923, 4.925, 5.023, 4.902, 4.959, 4.915, 4.94, 4.977, 4.904, 5.042], "neighbours": {"La": {"O": {"number": 7.39, "distance_angstrom": 2.577}}, "Si": {"O": {"number": 4.008, "distance_angstrom": 1.634}}, "Ta": {"O": {"number": 5.715, "distance_angstrom": 1.997}}, "Ti": {"O": {"number": 5.139, "distance_angstrom": 1.948}}}, "small_cells": {"asked": 6, "relaxed": 6, "with_hse06": 6, "whose_relaxation_ended_early": 0, "with_crystalline_order": 0}, "run_times": ["a learned potential's quench at 7 K/ps in LAMMPS, 4 melts to a run, 4 runs (397 to 400 atoms): 3,962 to 4,023 s each on 4 vCPUs (AMD EPYC).", "a learned potential's quench of 6 small cells in LAMMPS (80 atoms): 267 s on 4 vCPUs (AMD EPYC).", "r²SCAN relaxation, 6 runs (80 atoms): 61 to 146 s each on 16 vCPUs (AMD EPYC).", "r²SCAN single point, 6 runs (80 atoms): 8 to 13 s each on 16 vCPUs (AMD EPYC).", "HSE06 single point, 6 runs (80 atoms): 22 to 55 s each on 16 vCPUs (AMD EPYC)."]}